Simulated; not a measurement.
{"formula": "Sc2Zn3Ga3", "space_group": "Pmmm", "property": "optical response and colour of a metal", "method": {"name": "r²SCAN", "program": "dft", "known_error": "In our tests on 21 metals, its reflectance near 633 nm missed the measured one by 4 percentage points in the median, but by 19 to 28 in copper, TiN and AuAl₂, and in an earlier test by 38 in VN."}, "notes": ["The spectrum is that of independent particles, without local fields or spin–orbit coupling. The free electrons' damping isn't calculated, but taken as 0.1 eV. The transitions between bands are smeared by 0.1 eV, and their lifetimes, which would smooth peaks and dips, are left out.", "A reflectance is a flat surface's at normal incidence, and the colour is that of its mirror reflection in daylight. They and ε are means over polarisations. The film is free-standing and has that mean ε, and the sunlight is AM1.5G. The sphere is far smaller than the wavelength, and a value for a range is a mean over photon energy. The dip is the lowest clear local minimum from 390 to 750 nm, and its place is only rough.", "The lowest plasmon is taken as the first energy at which ε₁ rises through zero with an ε₂ under 2, or under 5 if that zero is sharp. The strongest peak of energy loss can lie far higher. Over 8 eV ε₁ often grazes zero, so the plasmon can be many eV wide, and another zero could have counted. Its energy hasn't been tested against measurement."], "values": {"unscreened_plasma_energy_of_free_electrons_eV": 5.64, "least_unscreened_plasma_energy_over_polarisations_eV": 5.56, "polarisation_of_plasmon_and_onset": "none, as they are those of the mean ε", "lowest_plasmon_eV": 14.22, "interband_onset_eV": null, "reflectance_percent": {"450 nm": 64, "550 nm": 62, "633 nm": 58, "650 nm": 57}, "permittivity_at_633_nm": {"ε1": 3.4, "ε2": 29}, "dip_in_reflectance": {"wavelength_nm": 700, "reflectance_percent": 55}, "interband_ε2": {"0.5 eV": 37, "0.75 eV": 28, "1 eV": 24, "1.25 eV": 23, "1.5 eV": 25, "2 eV": 29, "3 eV": 14, "5 eV": 11}, "colour_CIELAB": {"L*": 83, "a*": -2, "b*": -2, "C*": 3}, "sunlight_absorbed_by_an_opaque_piece_percent": 37, "daylight_through_a_10_nm_film_percent": 14, "width_of_hyperbolic_range_eV": 0.0, "absorption_of_a_small_sphere_in_water_um2_per_um3": {"400 to 700 nm": 12, "700 to 1350 nm": 5.3}, "mean_interband_ε2_from_800_to_2500_nm": 26}, "structure": {"cell": {"a": 4.036, "b": 4.085, "c": 7.985}, "sites": [["Sc", "2q", 0, 0, 0.2524], ["Zn", "1e", 0, 0.5, 0], ["Zn", "2t", 0.5, 0.5, 0.2422], ["Ga", "1b", 0.5, 0, 0], ["Ga", "1d", 0.5, 0, 0.5], ["Ga", "1g", 0, 0.5, 0.5]], "relaxed_in": "r²SCAN", "starting_structure": "a calculated one from the Alexandria database"}, "ground_state": {"method": "r²SCAN", "program": "dft", "energy_above_hull_meV_per_atom": 32, "magnetic_order": "none"}, "notes_on_the_results": {"notes": ["The free electrons' plasma energy is 5.64 eV (5.7 along a, 5.7 along b and 5.6 along c). The mean ε₁ first rises through zero at 1.32 eV, but with an ε₂ of 25 that is too damped to count as a plasmon. The lowest zero that is sharp, or has little loss, is the plasmon at 14.22 eV.", "Up to 8 eV, the mean ε₂ of the transitions between bands has a local peak of 30 at 2.1 eV. It is already over 1 at 0.3 eV, the lowest energy that is looked at, so no onset is given. A clear window, in which it stays under 1 just above the plasmon, is looked for only where the plasmon lies under 5 eV.", "At 633 nm, depending on the polarisation, it reflects 60% along a, 58% along b and 57% along c, a contrast of 3 points.", "The absorption of a small sphere of it in water has no strong, clear peak between 0.5 and 5 eV, but rises to 51 μm² per μm³ by 5 eV. The sphere's plasmon needs ε₁ near −3.5 and a small ε₂.", "From 1.19 eV to 1.78 eV, ε₁ is negative for one polarisation and positive for another, and that is the widest of several such stretches. But to count as hyperbolic it has to be larger in size than ε₂ in both, and no such range is 0.05 eV wide. Within that stretch it comes nearest at 1.36 eV, where ε is 3.0 + 26i along a, 5.8 + 24i along b and −6.3 + 25i along c."]}, "run_times": {"this_property": ["r²SCAN single point with independent-particle optics (8 atoms, 448 k-points, 50 empty bands, k·p interpolation between the k-points): 17 min on 4 vCPUs (AMD EPYC)."]}}